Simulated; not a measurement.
{"title": "Zn in place of Ga, by its depth in H-covered GaN(000-1)", "sort": "surface segregation", "process": "epitaxy on GaN from the vapour, or its doping, pretreatment or contamination", "equation": "Zn (deep) + Ga (shallow) → Zn (shallow) + Ga (deep)", "surface": "H-covered GaN(000-1): the face that ends in N. Three top atoms in four bear H.", "series": [{"series": "surface segregation, as the dopant changes (its sublattice: cation sites; crystal: GaN; face: (000-1); cover: H; with one top atom in four uncovered)", "what_changes": "the dopant", "here": "Zn"}, {"series": "surface segregation, as the face changes (dopant: Zn; its sublattice: cation sites; crystal: GaN; cover: H)", "what_changes": "the face", "here": "(000-1), with one top atom in four uncovered"}], "method": {"slab": "The slab has 10 atomic layers, and was built at the bulk's r²SCAN+rVV10 lattice constants. Its lowest two layers are held, as is the underside's ending of H on three dangling bonds in four and NH₃ on the fourth. The top's reconstruction and cover were chosen, and weren't tested against others. The dopant was relaxed from the lattice's sites. No other form, such as an interstitial, was searched for. For this record DFT relaxed all but the 45 held atoms of the slab's 150 (Ga₅₉ZnN₆₃H₂₇), in a periodic cell of 11.01 by 11.01 Å at 120° (1.05 nm²) that is 27.5 Å high.", "dft": "Plane-wave PAW DFT in our DFT code, with a cutoff of 510 eV (around which the plane waves fade out), a 2×2 mesh of k-points shifted from Γ by 0.5 and 0.5 of a step, Gaussian smearing of 0.02 eV and a dipole correction. Structures were converged on r²SCAN+rVV10's own forces, to 0.03 eV/Å unless a doubt says otherwise, by our optimiser, in which a learned potential only chooses the next point. Each energy is then a single point with a search for lower electronic states, magnetic ones included. The values in HSE06-D3(BJ), rev-vdW-DF2 and RPBE are such single points on r²SCAN+rVV10's structures, and not those methods' own minima or saddles. RPBE has no dispersion term, so can put a state that dispersion binds, as it does a large adsorbed molecule, far too high.", "search": "Each slab was relaxed by DFT from the built lattice, with no search for rebuilt forms, so a lower form may exist.", "warnings": "The optimiser's points go through the program's interface for dynamics, which can warn of a trajectory's energy whenever the search jumps to an unrelated structure. A real change of electronic state at a given structure shows against its single point, and is then listed as a doubt."}, "known_errors": ["This sort of step missed our check against measurements. Against 6 measured segregation enthalpies on Si(001) and Ge(001), r²SCAN+rVV10 was off by 0.29 eV on average (53% of their mean size), and too low in 4. On the same structures the error was 0.30 eV (53%) in HSE06-D3(BJ), 0.26 eV (47%) in rev-vdW-DF2, 0.28 eV (51%) in RPBE. Of 9 differences over 0.3 eV between those cases, r²SCAN+rVV10 had the right sign in 8, and was off by 0.39 eV (72%) on average. The references are all one laboratory's, from growth that may not have reached equilibrium, and no compound was checked.", "On our structures, mostly of non-metals, VASP's single points repeated 133 of r²SCAN+rVV10's barriers to 0.008 eV on average (1% of their mean size), and 159 reaction energies to 0.012 eV (1%). A finer k-mesh moved such values by under 0.01 eV on average (under 1%), and by 0.17 eV at most.", "Segregation energies can depend more on the k-mesh than that average, where the dopant gives a carrier. A dopant can also give its carrier to the surface's own states, and its energy then needn't have levelled off by the deep reference's layer.", "Energies are electronic ones, extrapolated to no smearing, with no zero-point, thermal or entropy terms and no spin–orbit coupling. They hold for this slab and coverage, and the slab's size wasn't varied for this case."], "doubts": ["This thin slab has an unscreened field from the crystal's polarisation, which a thick film lacks. It shifts a charged dopant's energy with depth, so these values aren't a thick film's.", "Some of these results are doubtful; see the notes after them."], "values": [{"quantity": "segregation energy to the second atomic layer", "definition": "The neutral slab's energy with the Zn atom there, less that with it in the sixth atomic layer, so it's negative where the shallower site is favoured. There is one Zn atom to 105 Å² of the face, so neither state is the dilute bulk's. Where a layer has several such sites, the lowest counts. A state whose carrier was spread out was also relaxed from the structure and moments of one in which it's trapped.", "eV": {"r²SCAN+rVV10": -0.55, "HSE06-D3(BJ)": -1.03, "rev-vdW-DF2": -0.28, "RPBE": -0.27}, "agreement": "The slab's 3 methods with dispersion agree on the sign, and span 0.75 eV, or 136% of r²SCAN+rVV10's value. RPBE, without dispersion, has the same sign as r²SCAN+rVV10."}, {"quantity": "segregation energy to the fourth atomic layer", "definition": "As for the value before, at this site.", "eV": {"r²SCAN+rVV10": -0.11, "HSE06-D3(BJ)": -0.46, "rev-vdW-DF2": 0.01, "RPBE": 0.03}, "agreement": "The slab's 3 methods with dispersion lie on both sides of zero, and span 0.47 eV, or 427% of r²SCAN+rVV10's value."}], "notes": ["In HSE06-D3(BJ) the atoms' moments differ much from r²SCAN+rVV10's in the state “Zn in the sixth atomic layer”."], "states": {"about": "All of these are r²SCAN+rVV10's, unless a key names another method. An atom's number is its place in the cell, and a bonded neighbour is any atom within about 1.3 times the sum of the covalent radii, which at a saddle can be a mere contact. Atoms' moments are Hirshfeld's. A slab's gap and edges are those of the whole thin slab at its k-points, surface states and underside included, so they aren't the material's own. Those points omit Γ, so they can overstate even the slab's gap, and serve only to compare states. The dipole is the whole cell's, and is positive where its positive end is on top.", "each": [{"state": "Zn in the second atomic layer", "formula": "Ga₅₉ZnN₆₃H₂₇", "forms_relaxed_by_dft": 2, "bonded_neighbours_Å": {"Zn15": "N1 1.95, N5 1.99, N3 1.99, N27 2.02"}, "bader_charges_e": {"Zn15": 1.15}, "moments_muB": {"cell": 1.0, "N1": 0.69}, "gap_eV": {"r²SCAN+rVV10": 0.95, "HSE06-D3(BJ)": 1.79}, "band_edges_from_the_vacuum_eV": {"r²SCAN+rVV10": {"highest_filled": -4.27, "lowest_empty": -3.32}, "HSE06-D3(BJ)": {"highest_filled": -4.68, "lowest_empty": -2.89}}, "dipole_e_Å": 0.26, "positions_Å": "N1 1.85 -0.03 19.11; N3 -1.00 1.60 19.29; N5 1.87 3.25 19.29; Zn15 0.90 1.62 18.68; N27 0.92 1.58 16.66"}, {"state": "Zn in the fourth atomic layer", "formula": "Ga₅₉ZnN₆₃H₂₇", "forms_relaxed_by_dft": 2, "bonded_neighbours_Å": {"Zn41": "N53 2.00, N27 2.00, N30 2.02, N31 2.03"}, "bader_charges_e": {"Zn41": 1.13}, "moments_muB": {"cell": 1.0, "N10": 0.5, "N31": 0.15}, "gap_eV": {"r²SCAN+rVV10": 0.14, "HSE06-D3(BJ)": 0.71}, "band_edges_from_the_vacuum_eV": {"r²SCAN+rVV10": {"highest_filled": -4.0, "lowest_empty": -3.86}, "HSE06-D3(BJ)": {"highest_filled": -4.21, "lowest_empty": -3.5}}, "dipole_e_Å": 0.39, "positions_Å": "N27 0.88 1.53 16.73; N30 3.74 3.17 16.72; N31 0.89 4.81 16.72; Zn41 1.84 3.15 16.03; N53 1.83 3.18 14.04"}, {"state": "Zn in the sixth atomic layer", "formula": "Ga₅₉ZnN₆₃H₂₇", "forms_relaxed_by_dft": 3, "bonded_neighbours_Å": {"Zn63": "N75 1.99, N51 2.01, N49 2.01, N53 2.02"}, "bader_charges_e": {"Zn63": 1.14}, "gap_eV": {"r²SCAN+rVV10": 0.0, "HSE06-D3(BJ)": 0.22}, "band_edges_from_the_vacuum_eV": {"HSE06-D3(BJ)": {"highest_filled": -4.82, "lowest_empty": -4.61}}, "dipole_e_Å": 0.16, "positions_Å": "N49 1.87 -0.05 14.13; N51 -0.98 1.59 14.12; N53 1.87 3.23 14.13; Zn63 0.91 1.58 13.45; N75 0.92 1.59 11.46"}]}, "notes_on_the_results": {"doubts": ["In the deep reference the dopant's carrier is spread out, while with the dopant in some shallower sites it's trapped on one other atom. Those values include that trapping, which a hybrid tends to favour."]}, "run_times": ["r²SCAN+rVV10 relaxation in our DFT code, with the learned potential PET-MAD choosing the steps, 7 runs (150 atoms): 363 to 1,517 s each on 16 vCPUs (AMD EPYC, Intel Xeon).", "r²SCAN+rVV10 single point in our DFT code, with a search for lower electronic states, 7 runs (150 atoms): 275 to 722 s each on 16 vCPUs (AMD EPYC, Intel Xeon, Intel Xeon 6975P-C).", "rev-vdW-DF2 single point in our DFT code, with a search for lower electronic states, 3 runs (150 atoms): 163 to 283 s each on 16 vCPUs (AMD EPYC, Intel Xeon).", "RPBE single point in our DFT code, with a search for lower electronic states, 3 runs (150 atoms): 159 to 481 s each on 16 vCPUs (AMD EPYC, Intel Xeon).", "HSE06-D3(BJ) single point in our DFT code, with a search for lower electronic states, 2 runs (150 atoms): 908 to 976 s each on 32 vCPUs (AMD EPYC 9755).", "HSE06-D3(BJ) single point in our DFT code, with a search for lower electronic states (150 atoms): 65 s on one H100."]}